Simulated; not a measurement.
{"formula": "Ca2Pt2Zn3Ga", "space_group": "Cm", "property": "plasma frequency and Fermi velocity", "method": {"name": "r²SCAN", "program": "The DFT code and BoltzTraP2 26.3.1", "known_error": "In our tests on 28 metals, its plasma frequencies missed the measured ones by 13% in the median and were mostly too high, most of all in the magnets Fe and FeSn, at 1.7 and 2.6 times the measured."}, "notes": ["BoltzTraP2 interpolated the bands from 1022 irreducible k-points. The sums over the Fermi surface are at 300 K, without spin–orbit coupling. The plasma frequency is Drude's, unscreened. All electrons are taken to have one mean free path λ, which isn't calculated. Correlations that make electrons heavier are left out."], "structure": {"cell": {"a": 10.157, "b": 4.173, "c": 7.227, "beta": 90.94}, "sites": [["Ca", "2a", 0, 0, 0], ["Ca", "2a", 0.1343, 0, 0.5008], ["Pt", "2a", 0.2825, 0, 0.9889], ["Pt", "2a", 0.849, 0, 0.5065], ["Zn", "2a", 0.4107, 0, 0.3067], ["Zn", "2a", 0.4284, 0, 0.6893], ["Zn", "2a", 0.7252, 0, 0.1929], ["Ga", "2a", 0.7128, 0, 0.8053]], "relaxed_in": "r²SCAN", "starting_structure": "a calculated one from the Open Quantum Materials Database"}, "values": {"plasma_frequency_eV": 4.44, "rms_fermi_velocity_1e5_m_per_s": 5.76, "resistivity_times_mean_free_path_1e-16_ohm_m2": 16.0, "lowest_plasma_frequency_eV": 2.51, "highest_plasma_frequency_eV": 5.19, "resistivity_times_mean_free_path_along_best_axis_1e-16_ohm_m2": 10.8, "resistivity_times_mean_free_path_along_worst_axis_1e-16_ohm_m2": 42.1}, "ground_state": {"method": "r²SCAN", "program": "dft", "energy_above_hull_meV_per_atom": 26, "magnetic_order": "none"}, "notes_on_the_results": {"notes": ["The plasma frequency is 5.19 eV at 2° from the normal to the ab plane, 5.09 along b and 2.51 at 2° from a, with a root mean square of 4.44. On their own k-mesh, these sums have 0.43 states per eV and atom at the Fermi level.", "The resistivity times λ is 10.8 × 10⁻¹⁶ Ω m² along b, 14.0 at 2° from the normal to the ab plane and 42.1 at 2° from a, with a harmonic mean of 16.0."]}, "run_times": {"this_property": ["r²SCAN single point with band energies, 5 runs (8 atoms, 288 k-points): from 15 s (bands at 320 k-points) to 28 s (bands at 1,022 k-points) on 16 vCPUs (AMD EPYC), summing to 1.9 min.", "BoltzTraP2, band interpolation and Boltzmann transport, 3 runs (8 atoms, 5 bands): from 7 s (148 irreducible k-points) to 12 s (1,022 irreducible k-points) on 4 vCPUs (AMD EPYC), summing to 26 s.", "Together these used 32 vCPU-minutes."]}}